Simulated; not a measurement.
{"formula": "Zr2N2Se", "space_group": "P6_3/mmc", "property": "point defect", "of": {"defect": "interstitial H"}, "method": {"name": "r²SCAN supercell at one k-point, searched from several starting structures in PBEsol, corrected for its size, and set against HSE06's band edges", "program": "VASP 6.6.1, with our DFT code for the band edges and the permittivity, and pydefect 0.10.1 for the correction", "known_error": "Hydrogen's levels were 0.07 eV from measured ones on average in eight semiconductors; formation energies were 0.5 eV off for Schottky and Frenkel pairs, nearly all in halides, and a like calculation of neutral oxygen vacancies was 0.8 eV off."}, "notes": ["Charges from +1 to −1 were calculated, in a supercell of 70 atoms whose images lie 9.7 Å apart. There, at one mean-value k-point, away from Γ, VASP relaxed eleven defect structures with PBEsol, and then, with r²SCAN, the best at each charge that the defect held. A relaxation stops, often at its first step in the second functional, once it is predicted to gain under 4 meV more in the first or 8 meV in the second, and that gain is counted. One that runs out of steps may have up to 50 meV left. The size correction (after Kumagai and Oba) uses a static permittivity of 21 to 28 by axis.", "H₂ is taken as no richer than at 1000 K and 1 bar, and all else is at 0 K."], "caution": "Some of these results are doubtful; see the notes after them.", "values": {"host_band_gap_eV": 1.16, "stable_charges": [1, -1], "further_charges_may_be_stable": true, "transition_levels": [{"charges": "+1/-1", "above_valence_band_eV": 1.07, "below_conduction_band_eV": 0.09}], "formation_energy_with_fermi_level_at_valence_band_top_eV": {"+1": 0.48, "-1": 2.62}, "formation_energy_with_fermi_level_in_mid_gap_eV": 1.06, "growth_for_these_energies": {"favours_the_defect": "most", "chemical_potentials_from_elements_at_0_K_eV": {"H": -0.71}, "in_equilibrium_with": ["H₂ gas at 1000 K and 1 bar"]}}, "structure": {"cell": {"a": 3.653, "c": 13.259}, "sites": [["Zr", "4f", "1/3", "2/3", 0.0982], ["N", "4f", "1/3", "2/3", 0.5658], ["Se", "2b", 0, 0, 0.25]], "relaxed_in": "r²SCAN", "starting_structure": "a calculated one from the Materials Project"}, "ground_state": {"method": "r²SCAN", "program": "our DFT code", "energy_above_hull_meV_per_atom": 0, "magnetic_order": "none"}, "notes_on_the_results": {"notes": ["Aligned by the mean electrostatic potential, HSE06's valence-band top lies 0.34 eV below r²SCAN's, and its conduction-band bottom 0.15 eV above r²SCAN's, whose gap is 0.67 eV with the supercell's settings. Unless it is said below, a deep level stays put while those edges move, so its depth changes by that edge's shift.", "The level (+1/−1) takes more than one electron at once, but there the charge 0 lies 0.08 eV higher by a hydrogen-like estimate, so near that a negative U isn't shown.", "At a charge of +1, it has 1 N at 1.04 Å. At a charge of −1, it has 3 Zr at 2.06 Å and 3 N at 2.26 Å.", "The level (+1/−1) lies so near the conduction-band bottom that the charge −1 may not be stable. Only its likeliest places were calculated, so a lower one may have been missed. Only the nearest neighbours are listed, so longer bonds may be left out.", "The remaining notes are on the crystal's structure and ground state.", "Learned potentials relaxed some other structures of this formula and put them higher, and DFT didn't calculate them, so one may still be lower.", "At its size, the gap in r²SCAN is typically 20 to 40% too narrow, by our tests, and can be under half the real one."]}, "run_times": {"this_property": ["Our DFT code, r²SCAN single point (10 atoms, 98 k-points): 6 s on 4 vCPUs (Intel Xeon Platinum 8488C).", "Our DFT code, HSE06 single point with band energies (10 atoms, 128 k-points, bands at 1 k-point): 42 s on 16 vCPUs (Intel Xeon).", "Our DFT code, r²SCAN single point with band energies (10 atoms, 192 k-points, bands at 4 k-points): 6 s on 4 vCPUs (Intel Xeon).", "Our DFT code, r²SCAN DFPT Γ-point phonons, permittivity and Born charges with their ground state (10 atoms, 128 k-points, further k-points of its own for the field's response): 19 s on 16 vCPUs (AMD EPYC).", "pydefect, finite-size charge corrections, 11 runs: 2 to 3 s each on 4 vCPUs (AMD EPYC), summing to 23 s.", "Its runs, timed or not, include those on the perfect crystal, and any on an element, but not those behind its hull of competing phases."]}}